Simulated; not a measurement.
{"formula": "TiTaVO6", "space_group": "P4_2nm", "property": "refractive index and optical absorption", "method": {"name": "r²SCAN+U by independent particles, moved to HSE06's gap, without excitons, local fields, phonons or spin–orbit coupling", "program": "dft", "known_error": "We have no test on magnets, and in our tests on 54 other crystals with direct gaps over 1.2 eV, it missed the refractive index measured below the gap by 3% on average."}, "notes": ["The onsets share the error of HSE06's gap. In our tests on seven magnetic oxides of Ti or V, HSE06's gap was 0.9 to 2.2 eV wider than the measured one.", "The remaining notes are on the crystal's structure and ground state.", "In our tests on oxides, the gap in r²SCAN with a U missed measured ones by 0.5 eV on average, and was about as often too wide as too narrow.", "r²SCAN+U can choose the wrong magnetic order, or give one to a crystal that really has none."], "caution": "Some of these results are doubtful; see the notes after them.", "values": {"refractive_index_at_long_wavelengths": 2.3, "electronic_permittivity": 5.27, "refractive_index_at_589_nm": 2.4, "refractive_index_at_589_nm_by_polarisation": {"across c": 2.37, "along c": 2.48}, "birefringence_at_long_wavelengths": 0.108, "birefringence_at_589_nm": 0.111, "abbe_number": null, "onset_of_direct_absorption_at_1_per_μm_eV": 2.8, "onset_above_band_gap_eV": 0.12, "onset_of_direct_absorption_at_10_per_μm_eV": 3.21, "direct_absorption_at_589_nm_per_μm": 0, "efficiency_of_an_ideal_solar_cell_0.5_μm_thick_by_direct_absorption_percent": 6.8}, "structure": {"cell": {"a": 4.651, "c": 9.048}, "sites": [["Ti", "2a", 0, 0, 0], ["Ta", "2a", 0, 0, 0.3377], ["V", "2a", 0, 0, 0.6693], ["O", "4c", 0.1946, 0.1946, 0.1686], ["O", "4c", 0.1976, 0.1976, 0.84], ["O", "4c", 0.2012, 0.2012, 0.4989]], "relaxed_in": "r²SCAN+U (U = 1.4 eV on Ti and 1 eV on V)", "starting_structure": "a calculated one from the Alexandria database"}, "ground_state": {"method": "r²SCAN+U", "program": "dft", "energy_above_hull_meV_per_atom": 4, "magnetic_order": "antiferromagnetic"}, "notes_on_the_results": {"notes": ["Every transition is moved up by 1.36 eV, which makes the least direct gap 2.71 eV, as in HSE06. The band gap in HSE06 is 2.68 eV, and without phonons nothing is absorbed between the two.", "The transition across r²SCAN+U's least direct gap is forbidden or nearly so: its Kane energy 2|p|²/m is under 0.01 eV. The first transition at that point whose mean Kane energy is 1 eV or more lies 2.44 eV higher.", "The polarisations' onsets lie close together: their spread, from where one reaches 1 per μm to where all do, is 0.03 eV.", "Up to 10 eV, the mean ε₂, smoothed, has peaks of 2.3 at 3.7 eV, 6.8 at 5.8 eV, 6.1 at 7.3 eV and 5.9 at 9.3 eV.", "The mean index rises by 0.1063 from 656 to 486 nm, for an Abbe number of 13.2, which doesn't count, since the crystal absorbs at or near those wavelengths.", "Sunlight (AM1.5G) offers 4.2 mA/cm² above the band gap of 2.68 eV, of which a film 500 nm thick on a mirror, with no reflection at its front, absorbs 3.1. With only the radiative loss of a perfect absorber with that gap, a film's efficiency would be 6.8%. That is as uncertain as the absorption near the edge.", "The shift exceeds the gap that it corrects, so the strength of the absorption near the edge is uncertain. Where that absorption is strong, the index is uncertain too, even at long wavelengths. In a magnet one shift for all transitions is crude, and those within an ion's own shell, which colour many such crystals, are missing.", "The order of its spins splits polarisations that the given structure makes alike, so the spread of the onsets is unsure, and the birefringence may owe something to that order."]}, "run_times": {"this_property": ["HSE06 single point with band energies (36 atoms, 45 k-points, bands at 8 k-points, spin-polarised): 3.1 min on 32 vCPUs (AMD EPYC).", "r²SCAN+U single point with independent-particle optics, 2 runs (36 atoms, 96 k-points, spin-polarised): 85 s (1 k-point for the optics, 104 empty bands) and 51 min (152 empty bands) on 16 vCPUs (AMD EPYC).", "Together these used 16 vCPU-hours."]}}